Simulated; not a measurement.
{"formula": "Ti5Pt6Cu", "space_group": "Immm", "property": "orbital make-up of the electronic states", "method": {"name": "r²SCAN, with Löwdin's projections of the states", "program": "our DFT code", "known_error": "In our tests on 61 crystals, our DFT code and VASP agreed within 0.05 eV on a centre and 1 point on a share nine times in ten, but another choice of orbitals often changes a share by 10 to 60% of itself, and typically moves a centre by 0.1 eV, or by 0.3 for an early metal's d and 0.7 for a metal's p."}, "notes": ["Our DFT code projects the states on free atoms' orbitals, made orthogonal by Löwdin's method, and our own script averages over energy, so counts and shares are approximate.", "A shell's centre is the mean energy of the middle 80% of its filled states, over all its element's atoms, and its marks are the means around their 10% and 90% points. Its count includes its share of the bonds, so a formally empty shell has one too.", "Energies are from the Fermi level, and states are counted down to −12 eV, or −17 for Ti 3d. A shell may have gaps between its marks, so its centre is a mean and needn't be a level. Weight in a distant band can pull a mark far out, and the centre too.", "Densities of states are of both spins, and are converged to about 5%, except beside narrow peaks and in dips. Those at the Fermi level are averaged over about 0.1 eV, so beside a steep edge they take in its tail.", "The rest of the states lies in shells that aren't named, such as most elements' outer s, or in no orbital, as between the atoms. Most metals' empty p shells aren't projected on, so their neighbours' counts and shares take in part of that weight.", "These states are calculated without spin–orbit coupling, which would split Pt 5d.", "The remaining notes are on the crystal's structure and ground state.", "r²SCAN can give a metal moments that are too large, or that the real one lacks, and can choose the wrong order."], "structure": {"cell": {"a": 3.965, "b": 7.603, "c": 11.951}, "sites": [["Ti", "2a", 0, 0, 0], ["Ti", "4i", 0, 0, 0.3355], ["Ti", "4j", 0.5, 0, 0.1634], ["Pt", "4h", 0, 0.2444, 0.5], ["Pt", "8l", 0, 0.2518, 0.1673], ["Cu", "2d", 0.5, 0, 0.5]], "relaxed_in": "r²SCAN", "starting_structure": "a calculated one from the Alexandria database"}, "values": {"filled_shells": {"Ti 3d": {"electrons_per_atom": 2.9, "centre_eV": -2.4, "lower_mark_eV": -5.7, "upper_mark_eV": -0.4}, "Pt 5d": {"electrons_per_atom": 8.9, "centre_eV": -4.25, "lower_mark_eV": -6.0, "upper_mark_eV": -2.2}, "Cu 3d": {"electrons_per_atom": 9.7, "centre_eV": -2.97, "lower_mark_eV": -4.8, "upper_mark_eV": -1.9}}, "states_at_the_fermi_level_per_eV_per_atom": 0.55, "mean_states_per_eV_per_atom_in_ranges_from_the_fermi_level": {"−1.5 to 0 eV": 0.63, "−0.3 to 0 eV": 0.46, "0 to 0.3 eV": 0.71, "0 to 1.5 eV": 1.06}, "shares_at_the_fermi_level_percent": {"Ti 3d": 64, "Pt 5d": 21, "Cu 3d": 2, "the rest": 12}, "states_at_the_fermi_level_per_eV_per_atom_of_its_element": {"Ti 3d": 0.85, "Pt 5d": 0.23, "Cu 3d": 0.15}}, "ground_state": {"method": "r²SCAN", "program": "our DFT code", "energy_above_hull_meV_per_atom": 41, "magnetic_order": "antiferromagnetic"}, "notes_on_the_results": {"notes": ["Within 1.5 eV of the Fermi level the density of states, per eV and atom and averaged over about 0.1 eV, is highest (1.44) at +1.20 eV. Within 1.5 eV of the Fermi level it is lowest (0.44) at −0.15 eV."]}, "run_times": {"this_property": ["Our DFT code, r²SCAN single point with density of states (24 atoms, 135 k-points, 918-point k-mesh for the density of states, spin-polarised): 92 s on 16 vCPUs (AMD EPYC)."]}}